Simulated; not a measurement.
{"formula": "BaPdWO6", "space_group": "P312", "property": "surface energy and band edges", "of": {"face": "(1 1 -2 2)", "termination": "O, with 2 O at 0.73 Å beneath it as cut"}, "method": {"name": "r²SCAN on a slab, with HSE06 for the band edges that are marked so", "program": "dft", "known_error": "In our tests on ten faces, ionisation energies were on average 0.4 eV off in HSE06 and 0.8 in r²SCAN, and up to 1.1 and 1.7 too low (MgO), and seven faces' affinities 0.3 and 0.4 eV off on average, and up to 0.9 and 1.2; the surface energy is untested."}, "notes": ["The band edges are the crystal's own, and leave out the face's states in the gap.", "The cut isn't flat, but goes round some atoms.", "The cut breaks 5.7 Ba–O (2.69 Å), 2.8 Pd–O (2.00 Å) and 2.8 W–O (1.92 Å) bonds per nm², for the two new faces together.", "The slab is bare and stoichiometric. A learned potential (PET-OMat) chose its cut and starting positions, from which r²SCAN relaxed it, with its middle held. A reconstruction may have been missed.", "The values leave out spin–orbit coupling.", "The remaining notes are on the crystal's structure and ground state.", "In our tests on compounds of Rh, Ir, Pd, Pt or Au with oxygen or a halogen, the gap in r²SCAN was typically 30 to 50% narrower than HSE06's, which may itself be too wide."], "caution": "Some of these results are doubtful; see the notes after them.", "structure": {"cell": {"a": 5.256, "c": 5.719}, "sites": [["Ba", "1a", 0, 0, 0], ["Pd", "1d", "1/3", "2/3", 0.5], ["W", "1f", "2/3", "1/3", 0.5], ["O", "6l", 0.3895, 0.0112, 0.6897]], "relaxed_in": "r²SCAN", "starting_structure": "a calculated one from the Alexandria database", "slab": {"atoms": 81, "thickness_A": 17.4, "surface_cell": {"a": 7.77, "b": 9.1, "gamma": 90.0}}}, "values": {"surface_energy_J_per_m2": 0.86, "ionisation_energy_eV": 6.51, "electron_affinity_eV": 4.68, "ionisation_energy_hse06_eV": 7.39, "electron_affinity_hse06_eV": 4.32, "gap_at_face_eV": 0.49, "filled_surface_states_above_valence_top_eV": 0.19, "empty_surface_states_below_conduction_bottom_eV": 1.16, "tensile_surface_stress_averaged_over_directions_N_per_m": 0.3, "outer_atoms_move_out_from_slab_middle_A": {"O": -0.38}}, "ground_state": {"method": "r²SCAN", "program": "dft", "energy_above_hull_meV_per_atom": 79, "magnetic_order": "none"}, "notes_on_the_results": {"notes": ["Relaxing moves O atoms by up to 1.2 Å, so the values are of a face that has rearranged, and may no longer end as it was cut.", "Another cut of this face gives 0.84 J/m²."]}, "run_times": {"this_property": ["The learned potential PET-OMat, first guess at the structure, which DFT may not use (9 atoms): 8 s on 4 vCPUs (AMD EPYC).", "The learned potential PET-OMat, screening and relaxations of candidate slabs, 5 runs (at most 128 atoms): from 1.7 min (1 face) to 8.4 min (13 faces) on 16 vCPUs, summing to 20 min.", "r²SCAN single point, 17 runs: from 20 s (54 atoms, 6 k-points, cell with vacuum) to 1.8 min (45 atoms, 110 k-points, cell with vacuum) on 16 vCPUs, summing to 12 min.", "r²SCAN single point, 6 runs: from 18 s (9 atoms, 84 k-points) to 36 s (9 atoms, 288 k-points) on 4 vCPUs (Intel Xeon), summing to 2.6 min.", "r²SCAN relaxation in a fixed cell, 8 runs (cell with vacuum): from 34 s (36 atoms, 6 k-points, 10 steps) to 1.7 min (81 atoms, 9 k-points, 8 steps) on 16 vCPUs, summing to 8.6 min.", "r²SCAN single point with band energies, 4 runs (cell with vacuum): from 92 s (72 atoms, 12 k-points, bands at 18 k-points) to 5.9 min (81 atoms, 16 k-points, bands at 14 k-points) on 16 vCPUs, summing to 11 min.", "r²SCAN single point with band energies, 2 runs (9 atoms, bands at 1 k-point): 11 s (81 k-points) and 11 s (4×4×4 k-mesh) on 4 vCPUs (Intel Xeon).", "HSE06 single point with band energies (9 atoms, 81 k-points, bands at 2 k-points): 12 s on 16 vCPUs (AMD EPYC).", "HSE06 single point, 4 runs (6 k-points, cell with vacuum): from 74 s to 4.2 min (both of those: 54 atoms) on 16 vCPUs, summing to 9.9 min.", "Together these used 17 vCPU-hours.", "These runs were for 6 cuts of its faces together."]}}